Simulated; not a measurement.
{"formula": "Y2CoB6", "space_group": "Pbam", "property": "altermagnetism and spin splitting", "method": {"name": "r²SCAN", "program": "dft", "known_error": "Its classing of a given order agreed with a second analysis for all 137 antiferromagnets in our tests, so it is as sure as the calculated order and structure."}, "notes": ["The remaining notes are on the crystal's structure and ground state.", "r²SCAN puts the magnetic metals Cr, Fe and Co too low in energy beside many of their compounds, so one that has been made can seem unstable, most of all where that element is among its competing phases.", "r²SCAN can give a metal moments that are too large, or that the real one lacks, and can choose the wrong order."], "caution": "The crystal's structure or ground state is in some doubt; see the notes after the results.", "structure": {"cell": {"a": 9.117, "b": 11.475, "c": 3.602}, "sites": [["Y", "4g", 0.0565, 0.1295, 0], ["Y", "4g", 0.1743, 0.4145, 0], ["Co", "4g", 0.1388, 0.6786, 0], ["B", "4h", 0.014, 0.2886, 0.5], ["B", "4h", 0.0538, 0.5678, 0.5], ["B", "4h", 0.1114, 0.9696, 0.5], ["B", "4h", 0.1342, 0.8144, 0.5], ["B", "4h", 0.2084, 0.2351, 0.5], ["B", "4h", 0.2464, 0.5818, 0.5]], "relaxed_in": "r²SCAN", "starting_structure": "a calculated one from the Open Quantum Materials Database"}, "values": {"is_altermagnet": false, "largest_spin_moment_within_a_sphere_μB": 1.31, "best_other_order_less_best_altermagnet_meV_per_magnetic_atom": -15}, "ground_state": {"method": "r²SCAN", "program": "dft", "energy_above_hull_meV_per_atom": 34, "magnetic_order": "antiferromagnetic", "kind_of_order_is_decided_in_this_method": false}, "notes_on_the_results": {"notes": ["In the calculated order, spins are parallel out to 3.60 Å, and opposed in all of the Co–Co pairs at 4.82 Å and in none at 4.84 Å. The real crystal's pattern can be another.", "It isn't an altermagnet, since an inversion takes one spin's atoms to the other's, which makes the two spins' bands the same at every k-point. Of the orders that were searched, the best altermagnet lies 15 meV per Co higher. That compares the best order of each sort on the structure and k-points of the search's rougher runs, and so leaves out what each gains by relaxing.", "The remaining notes are on the crystal's structure and ground state.", "The magnetic order is undecided, since the lowest states are too close to rank with confidence."]}}